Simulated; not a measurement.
{"formula": "LiCa3SbO6", "space_group": "R-3c", "property": "quasiparticle band gap", "method": {"name": "G₀W₀ from r²SCAN, without phonons or spin–orbit coupling, but for the values that name the coupling", "program": "dft", "known_error": "In our tests on 25 oxides such as SnO₂, CaO and LaAlO₃, G₀W₀ from r²SCAN missed 12 measured band gaps by 0.4 eV on average, either way, and lay 0.3 above 13 edges of absorption."}, "notes": ["For the gap with spin–orbit coupling, each band edge is moved as the coupling moves it in r²SCAN.", "Excitons absorb light below this gap: by some tens of meV in a covalent semiconductor, by up to several tenths of an eV in an oxide, and by 1 to 4 eV where molecular ions or separate groups, such as NO₂⁻ or VO₄³⁻, hold them.", "The DFT code gives the quasiparticle levels, and our own scripts extrapolate them in plane waves and k-points and interpolate them onto a denser mesh of k-points.", "Coordinates of k are in the reciprocal axes of the conventional cell."], "caution": "Some of these results are doubtful; see the notes after them.", "values": {"band_gap_eV": 6.33, "gap_type": "indirect", "valence_top_at": "zone-boundary point k = (0, 1, 0.5)", "conduction_bottom_at": "Γ", "least_direct_gap_eV": 6.68, "least_direct_gap_at": "Γ", "numerical_error_eV": 0.07, "quasiparticle_weight_at_valence_top": 0.78, "quasiparticle_weight_at_conduction_bottom": 0.84, "gap_between_the_same_states_in_r²SCAN_eV": 4.47, "gap_between_the_same_states_with_bare_exchange_eV": 14.1, "band_gap_with_spin_orbit_eV": 6.34, "least_direct_gap_with_spin_orbit_eV": 6.68}, "structure": {"cell": {"a": 9.387, "c": 10.824}, "sites": [["Li", "6a", 0, 0, 0.25], ["Ca", "18e", 0.3458, 0, 0.25], ["Sb", "6b", 0, 0, 0], ["O", "36f", 0.0332, 0.1864, 0.3945]], "relaxed_in": "r²SCAN", "starting_structure": "a calculated one from the Materials Cloud three-dimensional crystals database, as copied in the data set Massive Atomic Diversity"}, "ground_state": {"method": "r²SCAN", "program": "dft", "energy_above_hull_meV_per_atom": 0, "band_gap_eV": 4.46, "band_gap_with_spin_orbit_eV": 4.47, "magnetic_order": "none"}, "notes_on_the_results": {"notes": ["In r²SCAN the valence-band top is at the zone-boundary point k = (0.5, 0.5, 0), where G₀W₀'s band is too near its own top to tell which is higher.", "On 16 k-points, with the screening and the empty bands cut off at 100 eV, G₀W₀'s gap is an unconverged 5.99 eV. Extrapolating the mesh, from 8 and 16 points, changes that by −0.01 eV. Extrapolating the basis, by runs with harder PAW files and cutoffs of up to 260 eV on a coarser mesh, and by a remainder that is fitted to higher cutoffs in small cells, changes it by +0.36 eV. The numerical error is about ±0.07 eV, mostly from the basis.", "Spin–orbit coupling changes r²SCAN's gap by under 0.02 eV."]}, "run_times": {"this_property": ["G₀W₀@r²SCAN quasiparticle energies with their ground state, 5 runs (22 atoms): from 11 s (4 k-points, 709 bands, 100 eV screening cutoff) to 63 s (4 k-points, 1,415 bands, 165 eV screening cutoff) on 4 vCPUs (Intel Xeon), summing to 2.8 min.", "G₀W₀@r²SCAN quasiparticle energies with their ground state (22 atoms, 4 k-points, 2,711 bands, 260 eV screening cutoff): 53 s on 16 vCPUs (Intel Xeon).", "r²SCAN single point with band energies, 2 runs (22 atoms, 54 k-points, bands at 1 k-point): 9 to 17 s each on 4 vCPUs (Intel Xeon).", "r²SCAN+SOC single point with band energies (22 atoms, 54 k-points, with a search for the band edges over many further k-points): 25 s on 16 vCPUs (Intel Xeon).", "Together these used 34 vCPU-minutes."]}}